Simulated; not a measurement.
{"film": "amorphous InGaZnO₄", "defect": "an oxygen vacancy", "method": "Plane-wave PAW DFT in VASP 6.6.1, with the potentials In_d, Ga_d_GW, Zn, O and H, at 450 eV, in a periodic amorphous cell of about 72 metal atoms, made self-consistent at the one k-point (¼, ¼, ¼). Each run begins with a rough one in PBEsol, which in a charged cell gives a BRMIX warning, as it starts from neutral atoms. Every run is a single point at a structure that r²SCAN relaxed in our DFT code, in a cell that a learned potential had quenched. A defect's structure is a minimum from a search about one site. It needn't be the lowest there, nor its charge the stable one. The cell has one defect for about 100 O, and a uniform background cancels any charge. Its O are matched to the perfect film's by the least movement, which also names any vacant site, and a distance from the defect is from the nearest of that site and its H. The O K edge is the absorption of X-rays by one O's 1s electron, in the dipole approximation, as the mean of three polarisations. The cell is made self-consistent, without spin, with a whole 1s electron or half of one taken from that O and from the cell, in the meta-GGA r²SCAN or LAK. With that density held, the empty levels are found at four special k-points. A line's energy is its level, plus the cost in total energy of the whole hole in the same functional, plus one constant for each method, which puts crystalline ZnO's highest peak at 537.6 eV, the median of seven published spectra, which span 1.1 eV. Lines are Gaussians, 1 eV wide at half height, and there are no vibrations or excitations of a second electron. Everything is for 528 to 548 eV. The edge is where the cross-section first reaches 0.25 Mb, the mean energy is weighted by it, and a peak is a maximum that stands out by 3% of the highest. An initial-state shift is the depth of r²SCAN's 1s level with no hole, less the mean in the perfect cell. For that, the levels of the half of the atoms that lie furthest from the defect are aligned with the perfect cell's. The O is the hydroxyl's, or at a vacancy the one within 4 Å whose level the vacancy changes most, up or down. It's compared with the O at the same site of the perfect film. A film's spectrum would be the mean over all its O. In, Ga and Zn count as bonded to O within 2.65, 2.35 and 2.5 Å, and to H within 2.45, 2.2 and 2.25, and H to O within 1.3.", "film's_making": "The film is modelled by 8 cubic, periodic and stoichiometric cells of 168 atoms, with no surface and no hydrogen of their own. A learned potential cooled each from a melt, at 10 K/ps from 1,900 to 700 K, at no pressure. r²SCAN relaxed the cells to zero pressure, though a cube keeps a shear stress of about 1 GPa, and aged them: it put a vacancy (neutral, and +2) or a proton at each O, or a hydride beside each metal atom, relaxed, undid that and relaxed again, and kept any form that was over 0.04 eV lower with no O–O or metal–metal bond. A wider search can still find lower ones. A sputtered or ALD film isn't made so, and its structure may differ.", "known_errors": "At three sites in r²SCAN with a whole hole, a 3×3×3 mesh in place of the four k-points changed the cross-section by 1% on average, and moved the edge and peaks by at most 0.1 eV, though a faint peak can come or go. No larger cell was tried, and no second code has repeated a spectrum.", "lab_check": "Six measured peaks of crystalline β-Ga₂O₃, In₂O₃ and Mg(OH)₂ were compared with our nearest ones. On the scale that we had fixed beforehand, from the highest peaks of ZnO and MgO, r²SCAN's with a whole hole were 1.0 eV off on average, or 30% of the peaks' spacing, which misses our bar of 15%. That matched different peaks of MgO, so after seeing the spectra we set the scale here on ZnO alone. On it the miss is 0.5 eV (15%) with a whole hole in either functional, which is no fresh test. Half a hole does as well on the oxides, but gives no separate first peak in the hydroxide. The heights weren't checked, and we found no measured spectrum of a film like these or of a defect.", "series": "O K edges: oxygen vacancies in amorphous InGaZnO₄", "cell": {"name": "cell 3, site 119", "atoms_with_no_defect": "In24 Ga24 Zn24 O96", "side_Å": 12.92, "film's_density_g/cm³": 5.84}, "charge": "0", "metals_about_the_vacant_site_in_the_perfect_film": "InGaZn2", "atoms_within_4_Å_of_the_defect_or_described_below,_by_their_numbers_in_this_cell,_xyz_in_Å": "the vacant site: 0.00 0.00 0.00; Ga 26: -1.60 -0.28 0.49; Zn 71: 0.43 0.68 1.62; O 152: 0.49 -0.16 -2.19; Zn 55: 0.62 -1.83 -1.26; In 18: 0.95 1.71 -1.34; O 98: 1.77 1.72 0.55; O 151: -2.15 -1.46 -0.81; O 117: 0.59 -2.90 0.31; O 155: 0.86 -0.85 2.82; O 122: -2.89 1.11 0.46; Zn 70: -1.52 -0.96 -2.69; O 161: -2.06 -1.19 2.20; O 142: -0.87 2.98 -1.09; In 14: -0.26 -2.49 2.16; Ga 41: -2.53 2.02 -1.13; O 95: 2.86 -1.71 -1.36; O 145: -2.41 0.89 -2.59; O 149: -0.35 1.60 3.44; O 139: 3.42 -0.90 1.57; O 88: -0.46 -2.80 -2.74", "about_this_form": ["In r²SCAN this form's highest filled level lies 0.3 to 0.7 eV under the conduction edge. "], "O": "atom 95", "is": "the most changed O within 4 Å", "neighbours_(and_how_many_O_each_metal_has)": "Ga at 1.91 Å (4 O), Ga at 1.94 Å (4 O), In at 2.20 Å (5 O), Zn at 2.24 Å (4 O)", "from_the_defect_Å": 3.59, "in_the_perfect_film": "Ga at 1.90 Å (4 O), Ga at 2.00 Å (5 O), In at 2.11 Å (5 O), Zn at 2.25 Å (5 O)", "moved_from_there_Å": 0.18, "initial-state_shift_in_r²SCAN_eV": 0.93, "of_which_the_change_from_the_perfect_film_eV": 0.53, "absorption_in_the_perfect_film": {"cross-section_in_Mb_at_every_0.5_eV_from_528_eV": {"r²SCAN, whole hole": "0.00 0.00 0.00 0.00 0.00 0.00 0.02 0.06 0.14 0.26 0.47 0.83 1.18 1.19 0.96 0.90 0.87 0.80 0.80 0.87 0.89 0.84 0.73 0.58 0.49 0.46 0.46 0.45 0.41 0.38 0.35 0.34 0.34 0.33 0.33 0.33 0.33 0.34 0.38 0.40 0.40", "r²SCAN, half a hole": "0.00 0.00 0.00 0.00 0.00 0.01 0.03 0.08 0.15 0.27 0.46 0.72 0.99 1.07 1.04 1.02 0.95 0.87 0.94 1.10 1.16 1.12 0.95 0.77 0.66 0.62 0.62 0.59 0.52 0.47 0.46 0.45 0.42 0.39 0.38 0.38 0.37 0.40 0.43 0.45 0.45", "LAK, whole hole": "0.00 0.00 0.00 0.00 0.00 0.00 0.02 0.06 0.14 0.25 0.48 0.86 1.19 1.14 0.93 0.90 0.86 0.79 0.77 0.82 0.82 0.78 0.69 0.55 0.47 0.44 0.45 0.43 0.40 0.37 0.35 0.34 0.33 0.32 0.32 0.32 0.32 0.34 0.37 0.39 0.39"}, "peaks_in_eV_(and_Mb)": {"r²SCAN, whole hole": "534.2 (1.24), 537.8 (0.89)", "r²SCAN, half a hole": "534.4 (1.07), 538.1 (1.16)", "LAK, whole hole": "534.2 (1.22), 537.7 (0.83)"}, "edge_eV": {"r²SCAN, whole hole": 532.48, "r²SCAN, half a hole": 532.42, "LAK, whole hole": 532.49}, "mean_energy_eV": {"r²SCAN, whole hole": 538.58, "r²SCAN, half a hole": 538.88, "LAK, whole hole": 538.55}}, "absorption_with_the_defect": {"cross-section_in_Mb_at_every_0.5_eV_from_528_eV": {"r²SCAN, whole hole": "0.00 0.00 0.00 0.00 0.00 0.00 0.00 0.02 0.08 0.17 0.33 0.70 1.20 1.57 1.41 1.06 0.95 0.82 0.75 0.78 0.83 0.85 0.78 0.63 0.48 0.38 0.34 0.33 0.30 0.26 0.25 0.29 0.36 0.40 0.40 0.39 0.37 0.35 0.33 0.33 0.35", "r²SCAN, half a hole": "0.00 0.00 0.00 0.00 0.00 0.00 0.01 0.04 0.11 0.19 0.33 0.57 0.97 1.33 1.33 1.25 1.14 1.02 1.00 1.04 1.12 1.18 1.07 0.86 0.65 0.52 0.49 0.45 0.36 0.30 0.32 0.39 0.46 0.48 0.48 0.46 0.41 0.38 0.38 0.39 0.40", "LAK, whole hole": "0.00 0.00 0.00 0.00 0.00 0.00 0.00 0.02 0.08 0.17 0.34 0.74 1.25 1.57 1.36 1.01 0.92 0.79 0.72 0.74 0.78 0.80 0.74 0.60 0.46 0.36 0.33 0.32 0.30 0.25 0.24 0.28 0.35 0.40 0.39 0.39 0.37 0.34 0.33 0.33 0.34"}, "peaks_in_eV_(and_Mb)": {"r²SCAN, whole hole": "534.6 (1.58), 538.4 (0.85), 544.6 (0.40)", "r²SCAN, half a hole": "534.7 (1.37), 538.4 (1.18), 545.0 (0.48)", "LAK, whole hole": "534.5 (1.57), 538.4 (0.80), 544.6 (0.40)"}, "edge_eV": {"r²SCAN, whole hole": 532.79, "r²SCAN, half a hole": 532.76, "LAK, whole hole": 532.79}, "mean_energy_eV": {"r²SCAN, whole hole": 538.43, "r²SCAN, half a hole": 538.76, "LAK, whole hole": 538.4}}, "change_from_the_perfect_film_eV": {"edge": {"r²SCAN, whole hole": 0.31, "r²SCAN, half a hole": 0.34, "LAK, whole hole": 0.3}, "mean energy": {"r²SCAN, whole hole": -0.15, "r²SCAN, half a hole": -0.13, "LAK, whole hole": -0.16}}, "run_times": ["r²SCAN ground state, with core levels and field gradients, in VASP, 2 runs (167 to 168 atoms): 440 to 523 s each on 16 vCPUs (AMD EPYC).", "r²SCAN single point with a core hole, and its absorption at that density, in VASP, 2 runs (167 to 168 atoms): 1,450 to 2,159 s each on 16 vCPUs (AMD EPYC, Intel Xeon).", "r²SCAN single point with half a core hole, and its absorption at that density, in VASP, 2 runs (167 to 168 atoms): 1,462 to 1,707 s each on 16 vCPUs (AMD EPYC, Intel Xeon).", "LAK single point with a core hole, and its absorption at that density, in VASP, 2 runs (167 to 168 atoms): 1,994 to 3,159 s each on 16 vCPUs (AMD EPYC, Intel Xeon).", "LAK ground state, with core levels and field gradients, in VASP, 2 runs (167 to 168 atoms): 636 to 640 s each on 16 vCPUs (Intel Xeon)."]}